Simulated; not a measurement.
{"formula": "SrAgBiS3", "space_group": "P2_1/m", "property": "refractive index and optical absorption", "method": {"name": "r²SCAN with spin–orbit coupling, by independent particles, with the shift that would give HSE06's gap without the coupling, and without excitons, local fields or phonons", "program": "dft", "known_error": "In our tests it missed 15 measured gaps of compounds of Tl, Pb or Bi by 0.4 eV on average, mostly too low, and eight refractive indices were 4% too high."}, "notes": ["Each transition is smeared by 0.1 eV, which limits how well an onset is placed.", "The remaining notes are on the crystal's structure and ground state.", "r²SCAN+rVV10 puts Cu's and Ag's filled d levels too high, so such a compound's gap is typically 0.6 to 1.1 eV too narrow, and can close.", "With spin–orbit coupling a gap in r²SCAN+rVV10 is usually too narrow, so it needn't be nearer the real one than the gap without."], "caution": "Some of these results are doubtful; see the notes after them.", "structure": {"cell": {"a": 8.283, "b": 4.062, "c": 8.935, "beta": 103.72}, "sites": [["Ag", "2e", 0.0939, 0.25, 0.0869], ["Sr", "2e", 0.193, 0.25, 0.7397], ["Bi", "2e", 0.6734, 0.25, 0.6624], ["S", "2e", 0.0985, 0.25, 0.3774], ["S", "2e", 0.5682, 0.25, 0.3445], ["S", "2e", 0.7528, 0.25, 0.9973]], "relaxed_in": "r²SCAN+rVV10", "starting_structure": "a calculated one from the Alexandria database"}, "values": {"refractive_index_at_long_wavelengths": 2.87, "electronic_permittivity": 8.25, "refractive_index_at_589_nm": 3.34, "refractive_index_at_589_nm_by_polarisation": {"perpendicular to the bc plane": 3.21, "along c": 3.39, "along b": 3.4}, "birefringence_at_long_wavelengths": 0.101, "birefringence_at_589_nm": 0.193, "abbe_number": null, "onset_of_direct_absorption_at_1_per_μm_eV": 1.82, "onset_above_band_gap_eV": 0.5, "onset_of_direct_absorption_at_10_per_μm_eV": 2.41, "direct_absorption_at_589_nm_per_μm": 3.9, "efficiency_of_an_ideal_solar_cell_0.5_μm_thick_by_direct_absorption_percent": 20.3}, "ground_state": {"method": "r²SCAN+rVV10", "program": "dft", "energy_above_hull_meV_per_atom": 41, "magnetic_order": "none"}, "notes_on_the_results": {"notes": ["Every transition is moved up by 0.48 eV, which without the coupling would make the least direct gap 2.01 eV, as in HSE06. The coupling narrows r²SCAN's least direct gap by 0.63 eV, to 0.90 eV, which the shift makes 1.37 eV. It narrows r²SCAN's band gap by 0.64 eV, and the same change turns the 1.96 eV in HSE06 into 1.32 eV.", "Direct absorption that is under 1 per μm, but can still matter in a thick piece, begins at the least direct gap of 1.37 eV.", "The polarisations' onsets lie close together: their spread, from where one reaches 1 per μm to where all do, is 0.05 eV.", "Up to 8 eV, the mean ε₂, smoothed, has peaks of 8.8 at 3.2 eV and 10 at 4.5 eV.", "Light of 589 nm lies above the direct gap, so the index there is the real part of a complex one, which we haven't tested and which can change fast with the wavelength. The mean index rises by 0.2303 from 656 to 486 nm, for an Abbe number of 10.1, which doesn't count, since the crystal absorbs at or near those wavelengths.", "Sunlight (AM1.5G) offers 35.4 mA/cm² above the band gap of 1.32 eV, of which a film 500 nm thick on a mirror, with no reflection at its front, absorbs 21.8 by direct transitions. With only the radiative loss of a perfect absorber with that gap, a film's efficiency would be 20.3%.", "Without the coupling, by the same functional and shift, absorption would reach 1 per μm at 2.54 eV, which is 0.58 eV above its band gap of 1.96 eV; the spread between polarisations would be 0.49 eV; at 589 nm the absorption would be 0.31 per μm and the index 3.06; a film's efficiency would be 11.8%."]}, "run_times": {"this_property": ["r²SCAN single point, 2 runs (12 atoms): 10 s (36 k-points) and 22 s (144 k-points) on 4 vCPUs (AMD EPYC).", "r²SCAN single point with band energies (12 atoms, 36 k-points, bands at 94 k-points): 15 s on 16 vCPUs (AMD EPYC).", "r²SCAN single point with band energies, 2 runs (12 atoms, 36 k-points): 12 s (bands at 11 k-points) and 19 s (bands at 43 k-points) on 4 vCPUs (AMD EPYC).", "HSE06 single point with band energies (12 atoms, 48 k-points, bands at 2 k-points): 30 s on 16 vCPUs (AMD EPYC).", "r²SCAN+SOC single point with band energies (12 atoms, 36 k-points, with a search for the band edges over many further k-points): 11 s on 16 vCPUs (AMD EPYC).", "r²SCAN+SOC single point with independent-particle optics (12 atoms, 150 k-points, 1,200-point k-mesh for the optics, 128 empty bands): 19 min on 32 vCPUs (AMD EPYC).", "r²SCAN single point with independent-particle optics (12 atoms, 150 k-points, 1,200-point k-mesh for the optics, 64 empty bands): 2.4 min on 16 vCPUs (AMD EPYC).", "r²SCAN single point with independent-particle optics (12 atoms, 60 k-points, 64 empty bands): 8.8 min on 4 vCPUs (AMD EPYC).", "Together these used 11 vCPU-hours."]}}